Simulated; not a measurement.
{"film": "amorphous Ga₂O₃", "defect": "one added H", "method": "Plane-wave PAW DFT in VASP 6.6.1, with the potentials In_d, Ga_d_GW, Zn, O and H, at 450 eV, in a periodic amorphous cell of about 72 metal atoms, made self-consistent at the one k-point (¼, ¼, ¼). Each run begins with a rough one in PBEsol, which in a charged cell gives a BRMIX warning, as it starts from neutral atoms. Every run is a single point at a structure that r²SCAN relaxed in our DFT code, in a cell that a learned potential had quenched. A defect's structure is a minimum from a search about one site. It needn't be the lowest there, nor its charge the stable one. The cell has one defect for about 100 O, and a uniform background cancels any charge. Its O are matched to the perfect film's by the least movement, which also names any vacant site, and a distance from the defect is from the nearest of that site and its H. r²SCAN and LAK are meta-GGAs, and HSE06 is a screened hybrid. A shift is a core electron's binding energy, as XPS sees it, less its element's mean in the perfect cell. An initial-state shift has no hole, and is that of the depth of r²SCAN's 1s level, for the metals too. A shift with the hole comes from the cost in total energy of taking an electron from one atom's O 1s, In 3d, Ga 2p or Zn 2p shell and out of the cell, while the valence electrons relax, without spin, and the atoms and the other core electrons are held. That cost less the 1s level's depth is set against its mean over eight O, or two atoms of that metal, drawn at random from the perfect cell, and the difference is added to the initial-state shift. A defect's cell is aligned with the perfect one on the levels of the half of the atoms that lie furthest from the defect. The atoms described are any hydroxyl's O, the nearest metal to any H on metal and, where electrons are trapped, the nearby metal or pair of metals whose spheres gain most s electrons in r²SCAN. Beside an H, those must also match the metals that hold the electrons in our DFT code. If that leaves no O or no metal, the most changed one is added, which is that within 4 Å whose 1s level the defect moves most, up or down. In, Ga and Zn count as bonded to O within 2.65, 2.35 and 2.5 Å, and to H within 2.45, 2.2 and 2.25, and H to O within 1.3.", "film's_making": "The film is modelled by 8 cubic, periodic and stoichiometric cells of 180 atoms, with no surface and no hydrogen of their own. A learned potential cooled each from a melt, at 10 K/ps from 1,900 to 700 K, at no pressure. r²SCAN relaxed the cells to zero pressure, though a cube keeps a shear stress of about 1 GPa, and aged them: it put a vacancy (neutral, and +2) or a proton at each O, or a hydride beside each metal atom, relaxed, undid that and relaxed again, and kept any form that was over 0.04 eV lower with no O–O or metal–metal bond. A wider search can still find lower ones. A sputtered or ALD film isn't made so, and its structure may differ.", "known_errors": "An initial-state shift can have the wrong sign beside a defect: in our first 450 or so defects, r²SCAN's hole added 0.4 to 1.0 eV at a hydroxyl, and took 0.3 to 1.0 eV from a metal with trapped electrons, 0.2 ± 0.1 from a hydride's metal and 0.1 ± 0.2 from an O beside a vacancy. Beside a charged defect that was alone, with no free carriers, the shifts would be roughly 0.2 eV higher for each positive charge and lower for each negative one, which can be 100% of them, and that isn't added. The few drawn atoms leave the zero of the shifts with a hole unsure by about 0.04 eV, or 8% of a shift of 0.5 eV. In five defects' cells, a cutoff of 600 eV or four k-points moved r²SCAN's shifts by at most 0.01 eV, or 2% of their mean size. Between gases, such shifts were within about 5% of those of PySCF with all electrons, though each metal had only two or three gases. No larger cell was tried, and no second code has repeated a film.", "lab_check": "Against hydroxyls' measured O 1s shifts in eight crystalline hydroxides and oxyhydroxides, r²SCAN's were 14% (0.16 eV) off on average, mostly too small, which passes our bar of 25%. LAK's and HSE06's were 12% off. In amorphous InGaZnO₄, ZnGa₂O₄ and ZnAl₂O₄, seven separations of O 1s from a metal's line, less the same in that metal's own oxide, were 92% (0.23 eV) off in r²SCAN, which misses that bar, though the sources themselves scatter by 0.1 to 0.3 eV. The shifts of metal–metal bonds in GaSe and InSe had the right sign and were 33% too small, but are too few for a test. No shift at a vacancy or a hydride was checked.", "series": "XPS shifts: added H atoms in amorphous Ga₂O₃", "cell": {"name": "cell 3, site 144", "atoms_with_no_defect": "Ga72 O108", "side_Å": 12.74, "film's_density_g/cm³": 5.26}, "charge": "−1", "hydrogen_is": "H on metal", "atoms_within_4_Å_of_the_defect_or_described_below,_by_their_numbers_in_this_cell,_xyz_in_Å": "H 180: 0.00 0.00 0.00; Ga 25: -0.60 0.65 -1.30; O 144: 2.23 0.27 0.32; Ga 58: 1.18 0.93 1.71; O 97: -0.63 0.67 2.23; O 160: -2.09 -0.56 -1.23; Ga 62: -1.54 -2.03 -0.26; O 72: -1.17 2.29 -0.52; O 89: 0.27 -2.60 -0.40; O 126: 1.10 0.97 -2.26; Ga 10: -1.72 1.78 1.19; Ga 18: 2.67 0.21 -1.54; O 111: -2.24 -1.83 1.47; O 113: 0.95 2.87 1.19; O 133: -1.40 1.09 -3.02; O 125: -3.33 0.93 0.81; O 154: 2.15 -0.62 2.83; Ga 41: 3.41 -0.99 1.15; O 145: 0.30 -2.78 2.53; Ga 44: 1.05 -3.52 1.00; Ga 20: 1.09 3.70 -0.47", "about_this_form": ["This form came from a search for H on metal, which usually isn't the lowest at this charge: in r²SCAN a hydroxyl beside a metal–metal bond is often lower.", "The film doesn't go back once this defect is undone, so its changes include a lasting rearrangement."], "atoms": [{"line": "O 1s of atom 126", "is": "the most changed O within 4 Å", "neighbours_(and_how_many_O_each_metal_has)": "Ga at 1.86 Å (4 O), Ga at 1.89 Å (5 O), Ga at 1.98 Å (4 O)", "from_the_defect_Å": 2.69, "in_the_perfect_film": "Ga at 1.85 Å (4 O), Ga at 1.88 Å (4 O), Ga at 1.95 Å (5 O)", "moved_from_there_Å": 0.07, "initial-state_shift_in_r²SCAN_eV": 0.4, "of_which_the_change_from_the_perfect_film_eV": -0.51, "shift_with_the_hole_eV": {"r²SCAN": 0.24, "LAK": 0.26, "HSE06": 0.25}}, {"line": "Ga 2p of atom 25", "is": "the nearest metal to an H on metal", "neighbours": "O at 1.90, 1.92, 1.95 and 1.98 Å; H at 1.57 Å; nearest metal Ga at 2.83 Å", "from_the_defect_Å": 1.57, "in_the_perfect_film": "O at 1.76, 1.81, 1.85 and 1.91 Å; nearest metal Ga at 2.97 Å", "moved_from_there_Å": 0.38, "initial-state_shift_in_r²SCAN_eV": -0.28, "of_which_the_change_from_the_perfect_film_eV": -0.22, "shift_with_the_hole_eV": {"r²SCAN": -0.45, "LAK": -0.46, "HSE06": -0.48}}], "other_atoms_within_4_Å": {"columns": "the atom (and its neighbours), its distance from the defect in Å, its initial-state shift in r²SCAN, and the change in that from the perfect film, in eV", "rows": ["O 144 (Ga3) 2.27 -0.03 -0.28", "Ga 58 (5 O) 2.28 0.47 0.12", "O 97 (Ga3) 2.41 0.35 0.10", "O 160 (Ga3, was Ga2) 2.49 -0.50 0.03", "Ga 62 (4 O) 2.56 0.10 0.20", "O 72 (Ga3, was Ga4) 2.62 0.20 -0.46", "O 89 (Ga3) 2.64 0.32 0.11", "Ga 10 (4 O) 2.75 0.18 -0.07", "Ga 18 (5 O) 3.09 0.38 -0.15", "O 111 (Ga3) 3.24 0.67 0.35", "O 113 (Ga3) 3.25 0.37 0.09", "O 133 (Ga4, was Ga3) 3.51 0.04 0.01", "O 125 (Ga3) 3.55 0.31 -0.04", "O 154 (Ga4) 3.60 0.00 0.02", "Ga 41 (5 O) 3.73 -0.06 -0.04", "O 145 (Ga3) 3.77 0.28 0.15", "Ga 44 (5 O) 3.81 -0.12 0.15", "Ga 20 (4 O, was 5 O) 3.89 0.31 0.01"]}, "initial-state_shifts_in_r²SCAN_of_the_cell's_108_O": {"mean_change_from_the_perfect_film_of_the_12_within_4_Å_eV": -0.04, "greatest_eV": {"here": 0.84, "at_the_same_sites_in_the_perfect_film": 0.91}, "number_over_+0.8_eV": {"here": 1, "at_the_same_sites_in_the_perfect_film": 1}}, "rough_addition_to_the_shifts_beside_the_defect_if_it_were_alone,_with_no_background_or_free_carriers,_as_a_point_charge_in_the_film's_calculated_static_permittivity_eV": -0.24, "mean_seconds_for_one_hole_on_16_vCPUs,_with_the_last_two_starting_from_r²SCAN's_orbitals": {"the start in PBEsol": 228, "r²SCAN": 304, "LAK": 308, "HSE06": 2509}, "run_times": ["r²SCAN ground state, with core levels and field gradients, in VASP, 2 runs (180 to 181 atoms): 475 to 485 s each on 16 vCPUs (Intel Xeon).", "single points with a core hole in r²SCAN, then LAK, then HSE06, in VASP, 2 runs (181 atoms): 2,856 to 3,846 s each on 16 vCPUs (AMD EPYC, Intel Xeon).", "LAK ground state, with core levels and field gradients, in VASP (181 atoms): 773 s on 16 vCPUs (AMD EPYC).", "HSE06 ground state, with core levels and field gradients, in VASP (181 atoms): 3,508 s on 16 vCPUs (AMD EPYC)."]}